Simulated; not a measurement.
{"formula": "Ba2Al6O11", "space_group": "Pnnm", "property": "barrier to an ion's migration", "of": {"ion": "Ba", "charge": 2, "mechanism": "vacancy", "path": "the easiest"}, "method": {"name": "r²SCAN in a supercell, on paths from nudged elastic bands in the learned potential PET-MAD", "program": "The DFT code, with UPET 0.3.1 and ASE 3.30 for the paths", "known_error": "For doubly charged ions in crystals without moments we have compared only four barriers with measurements, which plain r²SCAN missed by 0.1 to 0.3 eV, three of them too low."}, "notes": ["The barrier is the least energy, above the lowest form of one isolated vacancy, at which the hops that were found join into an endless path. The energy to make the vacancy, its binding to other defects, and zero-point motion are left out.", "The supercell has 152 atoms and repeats every 9.8 Å, with the crystal's lattice held. The vacancy is made by removing Ba²⁺, against a uniform background charge, so no polaron goes with it.", "The potential's own figures and the size corrections come from structures that the learned potential PET-MAD relaxed and DFT didn't. The potential was trained on r²SCAN, and has no notion of charge.", "Each energy has its own size correction, for the strain between the defect and its periodic copies, which the potential finds in a cell of 304 atoms. The nearest copies lie hardly farther off in the larger cell, so it shows only part of the strain. By a sum over point charges, the charge's interaction with its copies makes the barrier too high by about 1.6 eV divided by the static permittivity, which wasn't calculated.", "An element's sites are numbered in the order in which the structure lists them.", "The search follows a limited number of forms and hops, and can miss a lower path.", "Fixed settings of the search for hops, unless a run says otherwise: BFGS relaxes the defect's forms to 0.015 eV/Å or for 150 steps, whichever comes first. Each hop is first relaxed halfway along, in up to 5 of the roomiest ways past the atoms in between. Only hops that may bear on a barrier, and a few more, get a band, by one of those ways. Another way gets one only if its middle lies below that band's top, so a lower way can be missed. A band starts with 5 to 9 images between its ends, and has springs of 1 eV/Å² and the improved tangent. FIRE moves it to 0.3 eV/Å or for 25 steps, and then, with its top image climbing and looser limits for the others, to 0.04 eV/Å or for 80 steps. A band that passes a resting place is split there. A top image that hasn't settled is then moved on its own, by BFGS. A hop is given up if its ends relax to other places, if over 0.12 eV/Å is left on its top image, or if an atom jumps over 2.2 Å between images. In a larger cell BFGS relaxes each form and saddle to 0.01 eV/Å or for 110 steps, with a saddle kept from moving along its unstable mode, or along its band if none is found. It counts as lost there if its fastest atom's distance to one of its 4 nearest neighbours changes by over 0.3 Å. Any band still running 120 minutes into the search is stopped, and so is any relaxation at 180 minutes.", "Fixed settings of the denser bands in PET-MAD: up to 12 hops that still have no saddle, and may decide the easiest path or the barrier that was asked for, get such bands from two starts, and keep the lower. Those have 7 to 35 images between their ends, whatever number the run has set, and springs of 5 eV/Å². FIRE moves them whole for up to 250 steps, and only then do their top images climb, by BFGS. They are given up 220 minutes into the search, and in this potential the search's other two limits on time are 180 minutes longer than usual.", "Fixed settings of DFT's correction of a hop: it takes up to 10 quasi-Newton steps, which start from the potential's force constants and move no atom over 0.2 Å. They end once the next is predicted to change the energy by under 0.02 eV, or 0.06 after the last that is allowed, and that change is added. A saddle whose first forces reach 0.15 eV/Å (rms) is also tested by a step off it, if any step is left.", "The remaining notes are on the crystal's structure and ground state.", "The gap in r²SCAN is typically 20 to 30% too narrow, by our tests."], "structure": {"cell": {"a": 4.923, "b": 22.766, "c": 8.483}, "sites": [["Ba", "4g", 0.0305, 0.1558, 0], ["Ba", "4g", 0.3936, 0.6386, 0], ["Al", "2a", 0, 0, 0], ["Al", "2c", 0, 0.5, 0], ["Al", "4e", 0, 0, 0.3327], ["Al", "8h", 0.011, 0.4274, 0.3194], ["Al", "8h", 0.1129, 0.2869, 0.2039], ["O", "4g", 0.0649, 0.2953, 0], ["O", "4g", 0.3274, 0.4579, 0], ["O", "4g", 0.3338, 0.0565, 0], ["O", "8h", 0.011, 0.3501, 0.3058], ["O", "8h", 0.0365, 0.7792, 0.2644], ["O", "8h", 0.1519, 0.9538, 0.1626], ["O", "8h", 0.1763, 0.5461, 0.1601]], "relaxed_in": "r²SCAN", "starting_structure": "a guess, made by putting other elements into another crystal's structure, and relaxing or resizing it with learned potentials"}, "values": {"barrier_eV": 2.36, "path_crosses_the_crystal": "along c", "hops_calculated_in_DFT": [{"between": "Ba1 and Ba2", "length_Å": 4.28, "saddle_above_the_lowest_form_eV": 2.36}], "neighbours_of_the_moving_ion": {"at_the_limiting_saddle": "5 O at 2.40 to 2.75 Å and 5 Al at 2.89 to 3.35 Å", "nearest_other_atom_there": "O at 2.97 Å", "nearest_O_there_had_they_not_moved": "1.98 to 2.75 Å", "nearest_O_when_it_is_on_its_lattice_site": "6 at 2.59 to 2.83 Å"}, "size_correction_in_the_barrier_eV": -0.23, "by_the_learned_potential_alone": {"barrier_eV": 2.44, "energies_along_the_limiting_hop_without_size_correction_eV": [0.0, 0.2, 0.74, 1.49, 2.23, 2.67, 2.14, 0.96, 0.58], "limiting_hop_bows_by_Å": 0.3}}, "ground_state": {"method": "r²SCAN", "program": "dft", "energy_above_hull_meV_per_atom": 0, "magnetic_order": "none"}, "notes_on_the_results": {"notes": ["As the potential relaxes it, without DFT, the vacancy is lowest at Ba1. It is 0.65 eV higher at Ba2.", "On the potential's vacancy and saddle, r²SCAN found forces of 0.07 eV/Å (rms). Relaxing them in r²SCAN moved atoms by up to 0.05 Å. That took 1 step for the vacancy and 1 step for the saddle.", "Of 6 candidate hops, the potential has a finished band for each. With no correction for the cell's size, it has the limiting hop's top at 2.67 eV. The lowest hops that this calculation left to the potential are one from Ba1 to Ba1, of 4.92 Å along a, with its top at 2.97 eV; one from Ba1 to Ba2, of 5.12 Å along ⟨210⟩, at 3.27 eV; one from Ba1 to Ba2, of 5.47 Å in the ab plane, at 3.64 eV.", "By the potential alone, on structures that it relaxed and with its size corrections, joining hops into one network in the ac plane takes 0.52 eV more than its own easiest path.", "No barrier is given for all three directions, since Ba's sites don't join up in all three directions by hops of up to 6.3 Å, the longest that the search follows.", "In the supercell the potential has 2.67 eV for the saddle that limits its own easiest path, and on the same structures, with no atom moved, a second potential, PET-OMat, has 2.58 eV."]}, "run_times": {"this_property": ["The learned potential PET-MAD, relaxations and nudged elastic bands for a vacancy's hops, then single points of the smaller cell in PET-OMat (151 atoms, at least 6 paths, minima and saddles relaxed again with 303 atoms): 35 min on 16 vCPUs (AMD EPYC).", "The learned potential PET-MAD, finite-difference Hessian to precondition DFT's steps, 2 runs (151 atoms): 4.9 to 5.0 min each on 4 vCPUs (AMD EPYC).", "r²SCAN single point, 4 runs (151 atoms, 1 k-point, charged cell): 23 to 42 s each on 16 vCPUs (Intel Xeon), summing to 2.0 min.", "Together these used 11 vCPU-hours."]}}